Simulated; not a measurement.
{"formula": "MnFeIr6", "space_group": "P4/mmm", "property": "magnetic ground state among collinear orders", "method": {"name": "r²SCAN", "program": "dft", "known_error": "On metals of V to Ni other than oxides and halides in our tests, it told rightly whether a magnet has a net moment or is an antiferromagnet in 82 of 96, made strong magnets' net moments 14% too large on average, and gave moments to 13 of 22 that have no magnetic order. Its competing phases and elements may have used any of our builds. Put on one zero, their energies agreed within 0.13 meV per atom in nine of ten, but about one magnetic run in fifty ended in another state."}, "notes": ["The moments are spins alone, and a site's is that within a sphere whose radius is about 0.4 of its atom's shortest bond.", "A label such as Ir1 counts that element's sites, in the structure's order.", "The values with spin–orbit coupling rest on a further run, with no atom moved and the spins started along c. All the others leave it out.", "Moments that are too large can reverse the polarisation's sign, as they do in iron.", "r²SCAN puts the magnetic metals Cr, Fe and Co too low in energy beside many of their compounds, so one that has been made can seem unstable, most of all where that element is among its competing phases.", "In our tests r²SCAN made most magnetic metals' net moments too large, a few by over half. A weak moment can be several times too large, and even a large one may not be real."], "caution": "Some of these results are doubtful; see the notes after them.", "values": {"magnetic_order": "ferrimagnetic", "kind_of_order_is_decided_in_this_method": true, "net_moment_μB_per_formula_unit": 0.71, "magnetisation_T": 0.075, "site_moments_μB": {"Mn": -3.47, "Fe": 3.2, "Ir1": 0.13, "Ir2": 0.19, "Ir3": 0.19}, "spin_polarisation_at_fermi_level_percent": -23, "with_spin_orbit": {"sizes_of_spin_moments_μB": {"Mn": 3.46, "Fe": 3.18, "Ir": 0.19}, "net_spin_moment_μB_per_formula_unit": 0.74}, "without_it_on_the_same_k_points": {"sizes_of_spin_moments_μB": {"Mn": 3.49, "Fe": 3.19, "Ir": 0.2}, "net_spin_moment_μB_per_formula_unit": 0.76}, "list_of_orders": [{"order": "the ground state's order (spins opposed in none of the Mn–Mn pairs at 3.81 Å and all of the Fe–Mn pairs at 3.82 Å)", "energy_meV_per_magnetic_atom": -124}, {"order": "spins opposed in half of the Mn–Mn pairs at 3.81 Å and none of the Fe–Mn pairs at 3.82 Å", "energy_meV_per_magnetic_atom": -94}, {"order": "spins opposed in all of the Mn–Mn pairs at 3.81 Å and none of the Fe–Mn pairs at 3.82 Å", "energy_meV_per_magnetic_atom": -68}, {"order": "parallel spins", "energy_meV_per_magnetic_atom": 0}]}, "structure": {"cell": {"a": 3.816, "c": 7.617}, "sites": [["Mn", "1a", 0, 0, 0], ["Fe", "1b", 0, 0, 0.5], ["Ir", "1c", 0.5, 0.5, 0], ["Ir", "1d", 0.5, 0.5, 0.5], ["Ir", "4i", 0, 0.5, 0.2517]], "relaxed_in": "r²SCAN", "starting_structure": "a calculated one from the Alexandria database"}, "ground_state": {"method": "r²SCAN", "program": "dft", "energy_above_hull_meV_per_atom": 22}, "notes_on_the_results": {"notes": ["By their coarse meshes of k-points, the list's energies can be several meV off.", "The polarisation is averaged over about 0.1 eV, and is negative since it favours the minority spin.", "Spins are opposed in all of the Fe–Mn pairs at 3.81 Å and in none of the Fe–Fe pairs at 3.82 Å.", "This is the lowest state found from 11 collinear starts. The list's distances and energies, per Mn or Fe atom, are from rougher runs with fewer k-points, on the structure relaxed from parallel spins. With the two compared states relaxed and with the full k-points, this state lies 121 meV per Mn or Fe atom below parallel spins. The list leaves out further states, from −67 up."]}}